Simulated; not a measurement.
{"formula": "Bi4Ti3O12", "space_group": "Pc", "property": "point defect", "of": {"defect": "interstitial H"}, "method": {"name": "DD-RSH-CAM supercell at one k-point, with the atoms held where r²SCAN left them after a search in PBEsol, and corrected for its size", "program": "Our DFT code for the hybrid's energies, with VASP 6.6.1 for the search and the defect's orbitals, our DFT code for the band gap and the permittivities, and pydefect 0.10.1 for the correction", "known_error": "Hydrogen's levels were 0.13 eV from measured ones on average in eight semiconductors, though in wide gaps it came out deep where a shallow state is also seen. Those checks against measurement, and any on this hybrid's levels in the notes, took its energies from VASP, and weren't repeated with our DFT code's, which are used here."}, "notes": ["Charges from +1 to −1 were calculated, in a supercell of 152 atoms whose images lie 10.9 Å apart. There, at one mean-value k-point, away from Γ, VASP relaxed eleven defect structures with PBEsol, and then, with r²SCAN, the best at each charge that the defect held. A relaxation stops, often at its first step in the second functional, once it is predicted to gain under 4 meV more in the first or 8 meV in the second, and that gain is counted. One that runs out of steps may have up to 50 meV left. The size correction (after Kumagai and Oba) uses a static permittivity of 51 to 102 by axis.", "Only its likeliest places were calculated, so a lower one may have been missed. Only the nearest neighbours are listed, so longer bonds may be left out.", "The remaining notes are on the crystal's structure and ground state.", "With spin–orbit coupling a gap in r²SCAN is usually too narrow, so it needn't be nearer the real one than the gap without."], "caution": "Some of these results are doubtful; see the notes after them.", "structure": {"cell": {"a": 16.789, "b": 5.41, "c": 5.464, "beta": 99.33}, "sites": [["Bi", "2a", 0, 0.227, 0], ["Bi", "2a", 0.154, 0.2712, 0.5815], ["Bi", "2a", 0.4459, 0.2464, 0.7437], ["Bi", "2a", 0.7114, 0.25, 0.8803], ["Ti", "2a", 0.3225, 0.2508, 0.2317], ["Ti", "2a", 0.5814, 0.2524, 0.3573], ["Ti", "2a", 0.8346, 0.252, 0.49], ["O", "2a", 0.0782, 0.4896, 0.8176], ["O", "2a", 0.0784, 0.01, 0.3177], ["O", "2a", 0.2183, 0.3041, 0.1861], ["O", "2a", 0.3347, 0.0352, 0.5378], ["O", "2a", 0.3584, 0.4838, 1.0006], ["O", "2a", 0.4656, 0.1856, 0.348], ["O", "2a", 0.5661, 0.4633, 0.6677], ["O", "2a", 0.6004, 0.0267, 0.1244], ["O", "2a", 0.6983, 0.3229, 0.4671], ["O", "2a", 0.8001, 0.0282, 0.2177], ["O", "2a", 0.8276, 0.4515, 0.8026], ["O", "2a", 0.9397, 0.191, 0.5527]], "relaxed_in": "r²SCAN", "starting_structure": "a calculated one from the Materials Project"}, "values": {"host_band_gap_eV": 4.39, "stable_charges": [1, 0, -1], "transition_levels": [{"charges": "+1/0", "above_valence_band_eV": 3.2, "below_conduction_band_eV": 1.19}, {"charges": "0/-1", "above_valence_band_eV": 4.35, "below_conduction_band_eV": 0.04}]}, "ground_state": {"method": "r²SCAN", "program": "our DFT code", "energy_above_hull_meV_per_atom": 0, "magnetic_order": "none"}, "notes_on_the_results": {"notes": ["VASP then ran DD-RSH-CAM on four of the defect's structures and on the perfect cell, with the atoms held. Those are the states that were stable in r²SCAN or might become so, and the hybrid hasn't tested any other charge. The valence-band top is the perfect cell's highest level, moved by r²SCAN's step from its k-point to the true top, and the gap of 4.4 eV is DD-RSH-CAM's by our DFT code. These values leave out spin–orbit coupling, which narrows the ground state's gap by 0.13 eV. DD-RSH-CAM's share of exact exchange falls from 100% at short range to 16% at long range, which is the inverse of the crystal's electronic permittivity, and is half way between at 0.3 Å. Where a band edge is made of d levels whose shell isn't full, DD-RSH-CAM's gap can be far too wide: by 1 to 3 eV in the monoxides from MnO to NiO (Liu et al., 2020, J. Phys.: Condens. Matter 32, 015502). In our tests it is 0.7 eV too wide in TiO₂, whose shell is empty, and in LiCoO₂, whose cobalt has no moment, it is 6.5 eV where HSE06 gives 4.2. Our DFT code then ran each of VASP's DD-RSH-CAM supercells again, with its own PAW files, starting from VASP's spins, and sought no other spin. The hybrid's energies and forces, the potentials for its size corrections and the perfect cell's levels are all our DFT code's. VASP's runs give only the shapes and heights of the defect's orbitals, which decide whether a state counts, and the atoms' shares of the spin.", "As the Fermi level rises through the gap, the defect's charge goes from +1 to 0, then −1. (+1/0) lies 3.20 eV above the valence-band top and 1.19 eV below the conduction-band bottom. (0/−1) lies 4.35 eV above the valence-band top and 0.04 eV below the conduction-band bottom.", "Counting from the valence-band top, the study from r²SCAN's energies, in HSE06's gap of 3.8 eV, has (+1/−1) at 3.22 eV. That puts (+1/−1) 0.61 eV below HSE06's conduction-band bottom.", "At a charge of +1, it has 1 O at 0.97 Å. At a charge of 0, with one unpaired electron and 94% of the atoms' spin on one Ti, it has 1 O at 0.97 Å. At a charge of −1, it has 1 Ti at 1.78 Å and 1 Bi at 2.15 Å.", "At a charge of 0, DD-RSH-CAM leaves a force of 1.3 eV/Å, net of any in the perfect cell, on an atom, so that state might gain up to some tenths of an eV by relaxing.", "The level (0/−1) lies so near the conduction-band bottom that the charge −1 may not be stable.", "The remaining notes are on the crystal's structure and ground state.", "The ground state's band edges weren't searched for again with spin–orbit coupling, so its gap with that may be too wide.", "Without spin–orbit coupling, a wide gap in r²SCAN of an oxide of Bi is typically within about 10% of the measured edge of absorption."]}, "run_times": {"this_property": ["Our DFT code, r²SCAN DFPT permittivity and Born charges with their ground state (38 atoms, 40 k-points, further k-points of its own for the field's response): 57 s on 16 vCPUs (AMD EPYC).", "Our DFT code, RPA@r²SCAN dielectric matrix at one q-point with its ground state (38 atoms, 2 k-points, 2,043 empty bands, 150 eV screening cutoff): 2.6 min on 16 vCPUs (AMD EPYC).", "Our DFT code, DD-RSH-CAM single point (38 atoms, 30 k-points): 5.0 min on 32 vCPUs (AMD EPYC).", "Our DFT code, DD-RSH-CAM's screened stand-in single point with band energies (38 atoms, 30 k-points, bands at 4 k-points): 7.5 min on 32 vCPUs (AMD EPYC).", "Our DFT code, r²SCAN single point (38 atoms, 24 k-points): 41 s on 4 vCPUs (AMD EPYC).", "Our DFT code, HSE06 single point with band energies (38 atoms, 30 k-points, bands at 4 k-points): 5.2 min on 32 vCPUs (AMD EPYC).", "Our DFT code, r²SCAN single point with band energies (38 atoms, 50 k-points, bands at 4 k-points): 23 s on 16 vCPUs (AMD EPYC).", "Our DFT code, r²SCAN DFPT Γ-point phonons, permittivity and Born charges with their ground state (38 atoms, 40 k-points, further k-points of its own for the field's response): 6.8 min on 16 vCPUs (AMD EPYC).", "Our DFT code, r²SCAN DFPT Γ-point phonons with their ground state (38 atoms, 120 k-points): 25 min on 16 vCPUs (AMD EPYC).", "pydefect, finite-size charge corrections, 20 runs: 2 to 10 s each on 4 vCPUs, summing to 90 s.", "pydefect, finite-size charge corrections, 2 runs: 4 to 5 s each on 16 vCPUs.", "Our DFT code, DD-RSH-CAM single point of a supercell, 5 runs (1 k-point): from 3.8 min (153 atoms) to 22 min (153 atoms, spin-polarised) on 16 vCPUs (Intel Xeon), summing to 50 min.", "Its runs, timed or not, include those on the perfect crystal, and the semilocal search for the defect's structures."]}}